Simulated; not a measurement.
{"formula": "Y2Rh3Ge5", "space_group": "Ibam", "property": "surface energy and work function", "of": {"face": "(1 1 0)", "termination": "half a plane of Rh, with Ge at 0.50 Å beneath it as cut"}, "method": {"name": "r²SCAN on a slab", "program": "dft", "known_error": "In our r²SCAN tests, work functions were 0.2 eV too low on average and up to 0.7 (37 faces of 16 crystals), and five elements' mean surface energies within 21% of measurement; compounds' are untested."}, "notes": ["The surface stress is rough: in our test on one face of a metal, it went from 0.8 to 1.9 N/m with the mesh and the thickness.", "The cut leaves half of one plane on each side, and a face that ends in a whole plane can have very different values.", "The cut breaks 13.0 Rh–Ge (2.50 to 2.62 Å), 13.0 Y–Ge (3.24 to 3.27 Å), 8.6 Ge–Ge (2.65 Å), 4.3 Y–Rh (3.12 Å) and 2.2 Rh–Rh (2.98 Å) bonds per nm², for the two new faces together.", "The slab is bare and stoichiometric. A learned potential (PET-OMat) chose its cut and starting positions, from which r²SCAN relaxed it. A reconstruction may have been missed, and no other thickness was tried."], "caution": "Some of these results are doubtful; see the notes after them.", "structure": {"cell": {"a": 10.056, "b": 11.852, "c": 5.95}, "sites": [["Y", "8j", 0.2289, 0.3657, 0], ["Rh", "4a", 0, 0, 0.25], ["Rh", "8j", 0.1069, 0.6419, 0], ["Ge", "4b", 0.5, 0, 0.25], ["Ge", "8g", 0, 0.2207, 0.25], ["Ge", "8j", 0.1629, 0.098, 0]], "relaxed_in": "r²SCAN", "starting_structure": "a calculated one from the Materials Project", "slab": {"atoms": 80, "thickness_A": 15.3, "surface_cell": {"a": 8.32, "b": 11.83, "gamma": 69.9}}}, "values": {"surface_energy_J_per_m2": 1.45, "work_function_eV": 4.27, "tensile_surface_stress_averaged_over_directions_N_per_m": 0.9, "outer_atoms_move_out_from_slab_middle_A": {"Rh": {"least": -0.71, "greatest": -0.45}}}, "ground_state": {"method": "r²SCAN", "program": "dft", "energy_above_hull_meV_per_atom": 0, "magnetic_order": "ferromagnetic", "kind_of_order_is_decided_in_this_method": false}, "notes_on_the_results": {"notes": ["The slab loses the crystal's weak moments, of up to 0.11 μB, so its energy is counted from the crystal without them. A run can lose moments even where they would lower its energy, so a slab with moments may be lower.", "Another cut of this face gives 1.42 J/m², as the mean of its two sides.", "Another cut of this face gives 1.45 J/m², as the mean of its two sides.", "The remaining notes are on the crystal's structure and ground state.", "The crystal's relaxation began in space group C2/c with 20 atoms in the primitive cell, and ended within 0.03 Å of the higher symmetry of space group Ibam.", "The magnetic order is undecided, since the lowest states are too close to rank with confidence. DFT often gives a metal weak moments that the real one lacks, so this one's may not be real."]}, "run_times": {"this_property": ["The learned potential PET-OMat, first guess at the structure, which DFT may not use (20 atoms): 12 s on 4 vCPUs (AMD EPYC).", "The learned potential PET-OMat, screening and relaxations of candidate slabs, 3 runs (at most 96 atoms): from 77 s (1 face) to 5.1 min (12 faces) on 16 vCPUs, summing to 8.5 min.", "r²SCAN relaxation in a fixed cell, 9 runs (spin-polarised, cell with vacuum): from 2.9 min (40 atoms, 28 k-points, 5 steps) to 34 min (80 atoms, 20 k-points, 10 steps) on 16 vCPUs (Intel Xeon), summing to 1.8 h.", "r²SCAN single point, 13 runs: from 67 s (40 atoms, 60 k-points, cell with vacuum) to 42 min (80 atoms, 35 k-points, spin-polarised, cell with vacuum) on 16 vCPUs (Intel Xeon), summing to 94 min.", "Together these used 57 vCPU-hours.", "These runs were for 5 cuts of its faces together."]}}